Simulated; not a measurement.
{"material": "NbRh on AlGaN₂(10-10)", "family": "contacts to nitride semiconductors", "design": {"semiconductor": "AlGaN2", "face": "(10-10)", "contact": "NbRh"}, "name": "NbRh on AlGaN₂(10-10)", "semiconductor": "AlGaN2", "semiconductor_face": "(10-10)", "contact": "NbRh", "contact_structure": "relaxed from COD 2310202", "contact_space_group": "P4/mmm", "spin": "none, so any magnetic order is left out", "terminating_element": null, "segregated_element": null, "method": "Periodic cells of alternating semiconductor and contact, each with two interfaces and its own orientation of the contact, which takes the strain. The learned potential PET-MAD chose each cell's endings and arrangement. Our DFT code then relaxed all but the semiconductor's middle in r²SCAN (PAW, 480 eV). A barrier joins r²SCAN's Fermi level to the bulk's HSE06 band edges through the electrostatic potential in that middle, with spin–orbit coupling in the valence edge. It is the named face's, and the interface energy is the mean of that face's and the opposite one's. The interface energy is against the bulk semiconductor and the strained contact, whose strain energy is the learned potential's, at the chemical potentials given, which are in the middle of any range that is left free, and against the pure element for any added atoms. That with no reservoir has each cell at the potentials that favour it least, of those that the two crystals allow with the difference between the two mixed elements held as given. A relaxation has settled once its forces are under 0.12 eV/Å and the next step promises under 0.03 eV, or once they are under 0.35 eV/Å and two steps have gained under 0.03 eV.", "check_against_measurements": {"summary": "This method failed its comparison with measurements on such contacts. Against published electron barriers of 13 contacts on GaN and AlN, it was 1.16 eV off (root mean square), though studies of n-type and p-type layers differ by more than that among themselves. Within one study, the difference between two contacts was 1.00 eV off, which is worse than the 0.42 eV of predicting none. AlGaN₂, BN, most compounds and interface energies are unchecked. That comparison came before the search was made to favour stoichiometric faces, and a rerun of most of its cases was still worse than predicting none. The calculated gaps of GaN and AlN are 3.15 and 5.61 eV, against a measured 3.43 (Liu et al., MRS Proceedings) and 6.02 (Physical Review B 82, 075208, 2010). So these values are this method's, and aren't known to be a real contact's.", "properties": {}}, "notes": ["this face is nonpolar, but the ordered crystal's two sides differ, so the barrier is one side's, and is rough, as the potential's slope in the semiconductor's middle is followed in a straight line to the face", "every interface is clean and at 0 K; the search lets the outer 3 to 4 Å of each crystal mix, which for a reactive metal can take up most or all of the contact, as that may be only 11 Å thick", "the search is short and can miss the lowest arrangement, and the barriers have no image lowering or band bending", "the k-mesh is shifted to leave out the zone's centre, so states at a band's very edge aren't sampled; a negative barrier means that the Fermi level lies in the band, and its size is rough", "VASP supplied the band edges' small steps from the k-mesh to the true extrema, and the spin–orbit shift", "the two mixed elements' chemical potentials differ as the energies of formation of AlN and GaN do, or as nearly as the contact allows", "in choosing the cells, any more or less N than a stoichiometric face has was priced at whichever end of the semiconductor's range of chemical potentials favours it least", "AlGaN₂ is an ordered crystal, which stands for the alloy with equal parts"], "caution": "Some of these results are doubtful; see the notes after them.", "electron_barrier_eV": 1.7, "hole_barrier_eV": 2.49, "hse06_band_gap_eV": 4.18, "interface_energy_J_per_m2": 0.72, "interface_energy_with_no_reservoir_J_per_m2": 1.15, "values_are": "means over the cells", "cells_without_a_result": 0, "barrier_standard_error_eV": 0.27, "barrier_standard_error_is": "from the 0.27 eV by which such a contact's cells usually scatter", "chemical_potentials_against_the_elements_eV": {"Al": -2.6, "Ga": -0.65, "N": -0.65, "Nb": -0.45, "Rh": -0.45}, "cells": [{"contact_face": "(001)", "contact_strains_percent": [5.8, -6.6], "area_angstrom2": 32.1, "formula": "Al18Ga20N40Nb14Rh13", "electron_barrier_eV": 1.7, "hole_barrier_eV": 2.49, "interface_energy_J_per_m2": 0.72, "rough_electron_barrier_at_the_opposite_face_eV": 2.03, "k_mesh": [6, 6, 1], "largest_force_eV_per_angstrom": 0.086, "relaxation_settled": true, "thickest_mixed_layer_angstrom": 1.8, "contact_atoms": 27, "contact_atoms_over_3.6_angstrom_from_the_semiconductors": 10, "structure_from_the_learned_potential": {"lattice_angstrom": [[3.145, 5.098, 0.0], [-3.145, 5.098, 0.0], [0.486, -0.193, 39.734]], "species": ["Rh", "Rh", "Rh", "Rh", "Ga", "Nb", "Nb", "Nb", "Rh", "N", "N", "N", "Al", "Al", "N", "Ga", "N", "N", "Ga", "N", "Al", "Al", "N", "N", "N", "Ga", "Ga", "Al", "N", "Al", "N", "Ga", "N", "Ga", "N", "Al", "N", "Al", "N", "Ga", "N", "Ga", "N", "Al", "N", "Al", "N", "Ga", "N", "Ga", "N", "Al", "N", "Al", "N", "Ga", "N", "Ga", "N", "Al", "N", "Al", "N", "Ga", "N", "Ga", "N", "Al", "Al", "N", "N", "Ga", "N", "Ga", "N", "Al", "N", "Al", "N", "Ga", "N", "N", "Ga", "N", "Nb", "N", "Nb", "Nb", "Ga", "Rh", "Rh", "Rh", "Rh", "Nb", "Nb", "Nb", "Nb", "Rh", "Rh", "Rh", "Rh", "Nb", "Nb", "Nb", "Nb"], "cartesian_positions_angstrom": [[-0.365, 5.747, -16.491], [2.011, 4.667, -16.441], [0.316, 1.917, -16.38], [-1.875, 3.251, -16.052], [-0.952, 7.79, -15.051], [-1.843, 5.254, -14.351], [1.339, 5.948, -14.3], [-0.026, 2.941, -13.471], [0.519, 8.157, -13.231], [-0.126, 5.093, -13.206], [-0.158, 0.827, -13.069], [0.018, 3.156, -11.352], [3.115, 5.174, -11.31], [-0.025, 5.044, -11.297], [0.005, 8.382, -11.299], [-1.546, 7.63, -10.457], [-1.57, 5.682, -10.437], [1.528, 5.682, -10.431], [1.566, 7.636, -10.436], [1.577, 3.201, -8.643], [-1.576, 5.099, -8.603], [1.564, 5.094, -8.603], [-1.567, 3.207, -8.629], [-0.005, 0.576, -7.721], [-0.004, 5.675, -7.714], [0.005, 2.54, -7.716], [0.002, 7.64, -7.713], [-0.0, 5.105, -5.889], [0.001, 3.21, -5.91], [0.0, 0.008, -5.89], [-0.0, 8.31, -5.909], [-1.573, 2.55, -4.994], [1.573, 5.681, -4.994], [1.573, 2.55, -4.994], [-1.573, 5.681, -4.994], [1.573, 5.109, -3.178], [1.573, 3.217, -3.178], [-1.573, 5.109, -3.178], [-1.573, 3.217, -3.178], [0.0, 2.55, -2.27], [0.0, 0.584, -2.27], [0.0, 7.647, -2.27], [0.0, 5.681, -2.27], [0.0, 0.012, -0.454], [0.0, 8.314, -0.454], [0.0, 5.109, -0.454], [0.0, 3.217, -0.454], [1.573, 2.55, 0.454], [-1.573, 5.681, 0.454], [-1.573, 2.55, 0.454], [1.573, 5.681, 0.454], [-1.573, 5.109, 2.27], [-1.573, 3.217, 2.27], [1.573, 5.109, 2.27], [1.573, 3.217, 2.27], [0.0, 7.647, 3.178], [0.0, 5.681, 3.178], [0.0, 2.55, 3.178], [0.0, 0.584, 3.178], [0.0, 5.109, 4.994], [0.0, 3.217, 4.994], [0.0, 0.012, 4.994], [0.0, 8.314, 4.994], [-1.573, 2.555, 5.895], [1.572, 5.689, 5.904], [1.574, 2.546, 5.882], [-1.573, 5.679, 5.913], [1.571, 5.113, 7.705], [-1.571, 5.104, 7.724], [1.575, 3.22, 7.701], [-1.575, 3.211, 7.737], [0.02, 2.543, 8.593], [-0.006, 0.58, 8.631], [-0.019, 7.643, 8.606], [0.005, 5.685, 8.638], [3.091, 5.107, 10.435], [0.071, 3.232, 10.423], [0.051, 5.122, 10.448], [-0.079, 8.311, 10.458], [-1.575, 2.648, 11.192], [-1.582, 5.584, 11.302], [1.58, 5.818, 11.346], [-1.583, 7.563, 11.434], [-1.264, 3.17, 13.089], [-1.744, 5.222, 13.362], [2.617, 4.294, 13.55], [1.882, 6.174, 13.542], [0.586, 3.545, 13.833], [-0.268, 7.457, 14.164], [0.866, 1.687, 15.639], [0.097, 5.494, 15.631], [-1.434, 3.047, 15.672], [2.553, 4.393, 15.728], [-0.291, 7.485, 17.584], [-1.857, 4.942, 17.654], [2.088, 6.26, 17.61], [0.539, 3.712, 17.579], [0.114, 5.602, 19.569], [-1.463, 3.055, 19.517], [2.474, 4.307, 19.555], [0.914, 1.778, 19.531], [-0.289, 7.509, 21.517], [-1.857, 4.918, 21.49], [2.089, 6.295, 21.386], [0.504, 3.65, 21.447]]}, "structure_relaxed_in_r2scan": {"lattice_angstrom": [[3.145, 5.098, 0.0], [-3.145, 5.098, 0.0], [0.569, -0.188, 39.741]], "species": ["Rh", "Rh", "Rh", "Rh", "Ga", "Nb", "Nb", "Nb", "Rh", "N", "N", "N", "Al", "Al", "N", "Ga", "N", "N", "Ga", "N", "Al", "Al", "N", "N", "N", "Ga", "Ga", "Al", "N", "Al", "N", "Ga", "N", "Ga", "N", "Al", "N", "Al", "N", "Ga", "N", "Ga", "N", "Al", "N", "Al", "N", "Ga", "N", "Ga", "N", "Al", "N", "Al", "N", "Ga", "N", "Ga", "N", "Al", "N", "Al", "N", "Ga", "N", "Ga", "N", "Al", "Al", "N", "N", "Ga", "N", "Ga", "N", "Al", "N", "Al", "N", "Ga", "N", "N", "Ga", "N", "Nb", "N", "Nb", "Nb", "Ga", "Rh", "Rh", "Rh", "Rh", "Nb", "Nb", "Nb", "Nb", "Rh", "Rh", "Rh", "Rh", "Nb", "Nb", "Nb", "Nb"], "cartesian_positions_angstrom": [[-0.433, 5.706, -16.476], [1.957, 4.66, -16.429], [0.25, 1.88, -16.348], [-1.911, 3.288, -16.018], [-0.979, 7.766, -15.119], [-1.769, 5.246, -14.255], [1.409, 6.035, -14.295], [-0.08, 2.965, -13.494], [0.416, 8.187, -13.269], [-0.066, 5.172, -13.185], [-0.12, 0.828, -13.049], [0.009, 3.178, -11.364], [3.124, 5.169, -11.3], [-0.012, 5.061, -11.293], [0.014, 8.387, -11.28], [-1.553, 7.644, -10.474], [-1.566, 5.696, -10.426], [1.538, 5.694, -10.416], [1.572, 7.647, -10.45], [1.573, 3.21, -8.633], [-1.572, 5.107, -8.614], [1.566, 5.103, -8.61], [-1.563, 3.214, -8.617], [-0.002, 0.583, -7.713], [-0.002, 5.684, -7.706], [0.005, 2.547, -7.72], [0.002, 7.648, -7.724], [-0.0, 5.106, -5.899], [0.002, 3.211, -5.898], [-0.0, 0.008, -5.901], [-0.0, 8.309, -5.901], [-1.573, 2.55, -4.994], [1.573, 5.681, -4.994], [1.573, 2.55, -4.994], [-1.573, 5.681, -4.994], [1.573, 5.109, -3.178], [1.573, 3.217, -3.178], [-1.573, 5.109, -3.178], [-1.573, 3.217, -3.178], [0.0, 2.55, -2.27], [0.0, 0.584, -2.27], [0.0, 7.647, -2.27], [0.0, 5.681, -2.27], [0.0, 0.012, -0.454], [0.0, 8.314, -0.454], [0.0, 5.109, -0.454], [0.0, 3.217, -0.454], [1.573, 2.55, 0.454], [-1.573, 5.681, 0.454], [-1.573, 2.55, 0.454], [1.573, 5.681, 0.454], [-1.573, 5.109, 2.27], [-1.573, 3.217, 2.27], [1.573, 5.109, 2.27], [1.573, 3.217, 2.27], [0.0, 7.647, 3.178], [0.0, 5.681, 3.178], [0.0, 2.55, 3.178], [0.0, 0.584, 3.178], [0.0, 5.109, 4.994], [0.0, 3.217, 4.994], [0.0, 0.012, 4.994], [0.0, 8.314, 4.994], [-1.575, 2.556, 5.906], [1.572, 5.692, 5.895], [1.574, 2.547, 5.892], [-1.572, 5.683, 5.904], [1.567, 5.12, 7.709], [-1.574, 5.109, 7.729], [1.571, 3.224, 7.693], [-1.584, 3.215, 7.73], [0.014, 2.551, 8.601], [-0.008, 0.589, 8.62], [-0.029, 7.653, 8.628], [0.001, 5.697, 8.626], [3.09, 5.118, 10.446], [0.054, 3.244, 10.393], [0.047, 5.129, 10.456], [-0.097, 8.325, 10.461], [-1.583, 2.666, 11.19], [-1.578, 5.593, 11.296], [1.578, 5.839, 11.331], [-1.618, 7.568, 11.464], [-1.265, 3.164, 13.085], [-1.757, 5.192, 13.359], [2.617, 4.275, 13.564], [1.905, 6.146, 13.515], [0.61, 3.475, 13.857], [-0.229, 7.452, 14.246], [0.871, 1.655, 15.607], [0.097, 5.465, 15.608], [-1.401, 3.064, 15.672], [2.572, 4.415, 15.731], [-0.269, 7.481, 17.554], [-1.837, 4.941, 17.68], [2.098, 6.242, 17.618], [0.554, 3.69, 17.566], [0.139, 5.59, 19.556], [-1.442, 3.046, 19.532], [2.484, 4.287, 19.58], [0.946, 1.778, 19.533], [-0.259, 7.469, 21.546], [-1.836, 4.913, 21.485], [2.117, 6.287, 21.391], [0.538, 3.648, 21.459]]}}], "notes_on_the_results": {"notes": ["in its cell the two crystals have mixed, so the interface isn't abrupt: the barrier there is that of the mixed layer found, and not of the contact's own crystal and face, and the interface energy includes the heat of that reaction, as far as this thin cell and short search let it go", "the search could add or remove atoms at the chemical potentials given, as if from a reservoir, and the interface energy includes what that gained; had the two crystals been their only source, with pure elements left over or the alloy's proportions shifted, the same cells would give 1.15 J/m², or less if those elements reacted in turn"]}, "run_times": ["structure search with the learned potential PET-MAD (105 atoms): 592 s on 16 vCPUs (AMD EPYC).", "r²SCAN relaxation in our DFT code (105 atoms): 864 s on 16 vCPUs (Intel Xeon).", "r²SCAN single point in our DFT code (105 atoms): 506 s on 16 vCPUs (AMD EPYC)."]}